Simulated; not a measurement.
{"formula": "Mg2FeF6", "space_group": "P4_2/mnm", "property": "relaxed structure and formation energy", "method": {"name": "r²SCAN+U (U = 2.5 eV on Fe)", "program": "dft", "known_error": "On oxides and halides with a U in our tests, it missed measured formation enthalpies by 0.03 eV per atom and volumes by 1% on average. Its competing phases and elements may have used any of our builds. Put on one zero, their energies agreed within 0.13 meV per atom in nine of ten, but about one magnetic run in fifty ended in another state."}, "notes": ["A learned potential took the relaxation's first steps, and DFT finished it. No distortion of lower symmetry was looked for, except any that an order of spins or orbitals brings, so the crystal may be unstable against one.", "The hull is built from a list of measured and predicted phases of these elements, in the same method. Most of those were relaxed by a learned potential and then loosely by DFT, which in a few left the potential's cell as it was.", "The energies of the metals with a U, and of O₂, F₂ and Cl₂, each have a shift that is fitted to measured formation enthalpies.", "In our tests on fluorides of Cr and Co, the method favoured the metal's higher valence by about 0.2 eV per metal atom, which bears on the energy above the hull.", "A label such as F1 counts that element's sites, in the structure's order.", "The formation energy is relative to hcp Mg, Fe's fitted energy and F₂'s fitted energy.", "Our list of phases has no other structure of this formula, so none was compared.", "In our tests on five chlorides and bromides, the gap in r²SCAN with a U was up to 1.5 eV too narrow. We have tested no fluoride, whose gap may be several eV too narrow.", "r²SCAN+U can choose the wrong magnetic order, or give one to a crystal that really has none."], "caution": "Some of these results are doubtful; see the notes after them.", "values": {"formation_energy_eV_per_atom": -3.406, "energy_above_hull_meV_per_atom": 6, "band_gap_eV": 3.62, "gap_is_direct": true, "least_direct_gap_eV": 3.62, "density_g_per_cm3": 3.56, "volume_Å3_per_atom": 11.31, "magnetic_order": "ferromagnetic", "kind_of_order_is_decided_in_this_method": false, "net_moment_μB_per_formula_unit": 4.0, "dimensions_of_bonding": 3, "is_polar": false, "nearest_neighbours_Å": {"Mg–F": 1.97, "Fe–F": 2.03}, "neighbours": {"Mg": "6 F (2 at 1.97, 2 at 1.99 and 2 at 2.02 Å) [MgF₆ octahedron, angles 78 to 99°]", "Fe": "6 F (2 at 2.03 and 4 at 2.10 Å) [FeF₆ octahedron, angles 78 to 102°]", "F1": "2 Mg at 2.02 Å and 1 Fe at 2.03 Å", "F2": "2 Mg at 1.97 and 1.99 Å and 1 Fe at 2.10 Å"}, "shortest_distances_of_other_pairs_Å": {"Mg–Fe": 3.11, "Mg–Mg": 3.14}, "lowest_mixture_of_other_formulas": [{"formula": "MgF2", "space_group": "P4_2/mnm", "share_of_atoms": 0.667, "formation_energy_eV_per_atom": -3.849, "structure_is_from": "the Materials Project"}, {"formula": "FeF2", "space_group": "P4_2/mnm", "share_of_atoms": 0.333, "formation_energy_eV_per_atom": -2.537, "structure_is_from": "the Materials Project"}], "energy_above_that_mixture_meV_per_atom": 6}, "structure": {"cell": {"a": 4.662, "c": 9.37}, "sites": [["Mg", "4e", 0, 0, 0.3323], ["Fe", "2a", 0, 0, 0], ["F", "4f", 0.3075, 0.3075, 0], ["F", "8j", 0.2988, 0.2988, 0.326]], "relaxed_in": "r²SCAN+U (U = 2.5 eV on Fe)", "before_relaxation": {"source": "a calculated one from the Alexandria database", "space_group": "P4_2/mnm", "cell": {"a": 4.736, "c": 9.476}, "sites": [["Mg", "4e", 0, 0, 0.3323], ["Fe", "2a", 0, 0, 0], ["F", "4f", 0.3079, 0.3079, 0], ["F", "8j", 0.2992, 0.2992, 0.3267]]}}, "notes_on_the_results": {"notes": ["Another state ties with parallel spins, which are shown by convention.", "The lowest orders that were compared lie within 1 meV per magnetic atom of each other, so in this method the crystal would order only below about 10 K, if at all, unless other pairs of spins couple more strongly.", "Through its 6 F, Mg shares edges with 1 Mg and 1 Fe, and corners with 4 Mg (Mg–F–Mg 134°) and 4 Fe. Through its 6 F, Fe shares edges with 2 Mg, and corners with 8 Mg.", "The relaxed crystal is itself among the listed phases, one from Alexandria.", "The magnetic order is undecided, since the lowest states are too close to rank with confidence.", "Occupations of the d shells' natural orbitals, out of 1 for each spin, with U = 2.5 eV on Fe: Fe, majority 1.00 × 5 and minority 0.99, 0.09, 0.06, 0.03, 0.02.", "The electrons with a U may settle in several states, and this is the lowest that a search found in this cell.", "The band gap is direct, at a point near k = (0.26, 0.26, 0). Both edges of the gap belong to the minority spin. The valence bands are as high at Γ, to within 0.01 eV. The conduction bands are as low at a point near k = (0.3, 0.3, 0.47), to within 0.01 eV. Here k is in the reciprocal axes of the conventional cell."]}, "run_times": {"relaxation_and_ground_state": ["The learned potential PET-OMat, first guess at the structure, which DFT may not use (18 atoms): 10 s on 4 vCPUs (AMD EPYC).", "r²SCAN+U single point, 13 runs: from 7 s (18 atoms, 75 k-points, spin-polarised) to 2.1 min (36 atoms, 96 k-points, spin-polarised) on 4 vCPUs, summing to 5.5 min.", "r²SCAN+U single point (18 atoms, 75 k-points, spin-polarised): 3 s on one H100 GPU.", "r²SCAN+U single point (36 atoms, 32 k-points, spin-polarised, light settings): 8 s on 16 vCPUs (AMD EPYC).", "r²SCAN+U search for the lowest filling of the orbitals, 2 runs (18 atoms, spin-polarised, light settings): 16 s (16 k-points) and 26 s (18 k-points) on 4 vCPUs.", "r²SCAN+U relaxation (18 atoms, 75 k-points, spin-polarised, 5 steps): 12 s on 4 vCPUs (AMD EPYC 9R45).", "r²SCAN+U single point with band energies (18 atoms, 192 k-points, bands at 60 k-points, spin-polarised): 36 s on 4 vCPUs (Intel Xeon 6975P-C).", "r²SCAN+U single point with band energies (18 atoms, 192 k-points, bands at 25 k-points, spin-polarised): 13 s on 16 vCPUs (AMD EPYC).", "Together these used 34 vCPU-minutes and 3 s of an H100."]}}